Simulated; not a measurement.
{"material": "amorphous Zr₅₄Hf₂₇Ti₁₉ oxide", "nominal_atomic_percent": {"Hf": 9.0, "O": 66.67, "Ti": 6.33, "Zr": 18.0}, "how_its_cells_were_made": "The learned potential PET-MAD-S 1.6 cooled 6 melts of about 100 atoms (starting temperature 4200 to 4500 K) at 92 to 98 K/ps, with its pressure corrected to DFT's, to 45% of their starting temperature, and then to 300 K in a few ps. VASP, in r²SCAN+rVV10 without spin, then relaxed each glass's atoms and volume at 0 K. Springs kept the hot anions from pairing. So fast a quench leaves more disorder than a real glass has, and the composition may really crystallise or unmix.", "cell": "Number 2 of 6. One cell's values scatter about the glass's.", "atoms_in_the_cell": {"Hf": 9, "O": 68, "Ti": 7, "Zr": 18}, "structure": {"method": "A learned potential's quench, last relaxed in r²SCAN+rVV10 by our DFT code.", "cubic_cell_side_angstrom": 10.63, "positions_angstrom": {"Hf": [[6.39, 8.01, 10.28], [1.51, 1.71, 3.64], [7.69, 0.51, 2.83], [2.82, 5.24, 7.21], [4.36, 2.84, 1.58], [1.75, 5.1, 4.08], [8.92, 6.57, 4.81], [1.39, 8.25, 9.89], [3.62, 5.41, 10.35]], "O": [[1.93, 1.63, 9.03], [8.14, 9.81, 6.91], [2.8, 7.15, 0.2], [5.69, 3.85, 4.38], [8.38, 8.2, 9.56], [0.47, 0.14, 4.27], [2.96, 9.53, 5.99], [6.47, 3.75, 6.95], [1.95, 5.25, 9.02], [5.33, 1.39, 5.68], [2.84, 1.19, 5.07], [2.97, 3.35, 3.33], [9.41, 10.31, 1.8], [6.38, 3.31, 2.03], [8.26, 0.4, 9.8], [0.22, 9.89, 10.24], [5.84, 6.34, 6.17], [2.9, 3.5, 10.59], [6.11, 7.79, 8.16], [1.06, 5.19, 6.17], [1.91, 5.72, 2.18], [3.97, 0.53, 7.86], [10.34, 8.07, 5.11], [8.99, 2.2, 2.5], [6.03, 9.88, 3.27], [0.52, 7.44, 8.04], [5.5, 3.12, 10.29], [4.95, 8.22, 1.38], [10.54, 1.99, 10.52], [10.2, 4.34, 8.26], [3.34, 9.51, 3.08], [8.64, 4.69, 1.78], [7.38, 9.17, 1.11], [8.77, 4.48, 5.26], [8.04, 3.06, 10.46], [10.44, 6.96, 10.47], [7.77, 5.4, 9.3], [3.26, 7.17, 7.28], [2.19, 7.15, 4.42], [8.68, 10.16, 4.23], [2.34, 9.32, 8.46], [7.42, 8.03, 4.79], [3.12, 2.99, 7.04], [8.98, 7.55, 2.81], [5.47, 6.16, 9.92], [0.2, 4.37, 0.64], [3.8, 1.24, 0.18], [0.48, 1.79, 6.56], [4.4, 4.62, 8.42], [8.42, 6.8, 6.92], [7.03, 6.66, 1.14], [8.68, 1.99, 6.67], [4.61, 4.92, 1.41], [7.43, 1.84, 4.39], [6.33, 0.89, 1.04], [4.81, 7.06, 3.55], [0.49, 9.9, 6.85], [5.09, 9.51, 9.81], [10.47, 5.7, 3.73], [2.57, 9.69, 0.53], [7.14, 5.81, 3.75], [0.59, 3.29, 4.38], [1.55, 1.32, 1.73], [3.6, 4.98, 5.26], [5.48, 9.32, 6.16], [4.38, 1.25, 2.88], [0.9, 8.08, 2.02], [6.18, 1.57, 8.38]], "Ti": [[6.83, 2.06, 6.63], [7.11, 8.41, 6.55], [6.93, 1.63, 10.09], [1.65, 0.59, 0.1], [5.39, 5.7, 4.6], [9.48, 3.04, 0.97], [8.96, 9.66, 0.02]], "Zr": [[6.23, 5.56, 8.0], [4.1, 2.3, 8.9], [4.55, 10.26, 1.32], [4.44, 10.34, 4.62], [9.59, 0.22, 5.96], [1.48, 8.1, 6.27], [7.68, 3.69, 3.56], [3.01, 7.62, 2.41], [0.97, 3.51, 9.61], [6.76, 4.76, 0.6], [4.08, 2.9, 5.13], [10.3, 9.16, 3.22], [2.05, 0.58, 7.09], [4.31, 9.09, 7.9], [10.46, 6.17, 1.75], [6.71, 7.84, 2.76], [10.22, 3.59, 6.33], [9.47, 6.48, 8.7]]}}, "density": {"method": "The volume that VASP's r²SCAN+rVV10 gave after the learned potential's quench.", "known_error": "It was 4% from the measured density (root mean square) in 45 oxide glasses and dense films.", "g_per_cm3": 6.46}, "thermal_conductivity": {"method": "Calculated by the harmonic theory of Allen and Feldman, in r²SCAN+rVV10 without spin, by our plane-wave PAW DFT code. That relaxed the cell's atoms again at its volume, to 0.003 eV/Å, and found its force constants by perturbation theory, at 500 eV and Γ. They were interpolated to 4×4×4 wavevectors, with the long-ranged forces of the Born charges. A mode's diffusivity sums its couplings to the others by the heat flux, and we gave that sum's delta function a Gaussian's standard deviation of 1.2 meV, which is four spacings of the lower half of the modes. The modes have Bose–Einstein statistics, and the structure is frozen at every temperature. Anharmonicity, the long free paths of sound waves, any electrons' heat and a film's interfaces are left out.", "known_error": "It usually reads low, and it failed its check on films. For about 55 bulk oxide glasses at room temperature, it gave a median 0.8 of the measured value, and 0.65 to 1.1 for eight in ten. About a quarter of those were measured as diffusivities, which we multiplied by our own heat capacities. For 19 oxide and nitride films the median was 0.8 too, but that range was 0.5 to 1.6, and it predicted the changes between one laboratory's films no better than assuming none. In–Zn and In–Ga–Zn oxides read 0.45 to 0.75, and no oxide of Hf or Zr could be checked. Other temperatures are nearly unchecked, and the cold values can be much lower still, as Si₃N₄'s was at 100 K.", "at_300_k_w_per_m_k": 1.04, "along_x_y_and_z_at_300_k_w_per_m_k": [1.01, 1.09, 1.02], "by_temperature_w_per_m_k": {"100 K": 0.461, "150 K": 0.679, "200 K": 0.841, "250 K": 0.957, "300 K": 1.04, "400 K": 1.14, "500 K": 1.2, "600 K": 1.23}}, "dielectric_response": {"method": "Perturbation theory in r²SCAN+rVV10 by our DFT code, on a shifted 2×2×2 mesh, with the ions' part from the harmonic modes at Γ. One soft mode can dominate that part in a cell.", "known_error": "These weren't themselves checked against measurements. In 356 oxide cells both constants were a median 2% above those of a method in VASP, whose static constant erred by about 25% against measured oxides. That one was 1.6 to 1.8 times too high for five of nine films with much La or Zr, and only 0.4 to 0.6 of the four highest measured constants, those of Nb₂O₅, SrTa₂O₆, LaLuO₃ and a bismuth borate.", "electronic_dielectric_constant": 4.94, "static_dielectric_constant": 24.4, "mean_born_charges_e": {"Hf": 5.05, "O": -2.58, "Ti": 4.84, "Zr": 5.34}}, "run_times": ["r²SCAN+rVV10 relaxation, perturbation theory with a field and Allen–Feldman sums in our DFT code (102 atoms): 607 s on 16 vCPUs (AMD EPYC)."]}